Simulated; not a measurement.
{"formula": "C10H15N5O4", "space_group": "P2_1", "property": "band gap", "method": {"name": "HSE06, without phonons or spin–orbit coupling, but for the values that name the coupling", "program": "dft", "known_error": "In our tests on crystals of molecules or rare-gas atoms, HSE06's gap was 2 to 4.6 eV narrower than our G₀W₀'s and 3.8 narrower than one measured band gap, though 0.3 above one edge of absorption."}, "notes": ["Coordinates of k are in the reciprocal axes of the conventional cell."], "structure": {"cell": {"a": 4.603, "b": 7.717, "c": 15.845, "beta": 97.08}, "sites": [["C", "2a", 0.0157, 0, 0.1476], ["C", "2a", 0.0587, 0.1616, 0.3548], ["C", "2a", 0.0557, 0.3887, 0.6695], ["C", "2a", 0.0773, 0.4063, 0.1556], ["C", "2a", 0.137, 0.1144, 0.0825], ["C", "2a", 0.1906, 0.4538, 0.6022], ["C", "2a", 0.2449, 0.0182, 0.2257], ["C", "2a", 0.2575, 0.1301, 0.6608], ["C", "2a", 0.2809, 0.2597, 0.1385], ["C", "2a", 0.374, 0.3383, 0.5641], ["H", "2a", 0.0183, 0.3665, 0.8737], ["H", "2a", 0.0282, 0.9568, 0.9054], ["H", "2a", 0.0336, 0.6635, 0.9661], ["H", "2a", 0.0947, 0.8586, 0.8081], ["H", "2a", 0.1635, 0.2848, 0.347], ["H", "2a", 0.1186, 0.6116, 0.2334], ["H", "2a", 0.1935, 0.5506, 0.8378], ["H", "2a", 0.2906, -0.0026, 0.6828], ["H", "2a", 0.3461, 0.7861, 0.5222], ["H", "2a", 0.4013, 0.9105, 0.2327], ["H", "2a", 0.4074, 0.084, -0.0049], ["H", "2a", 0.4327, 0.6442, 0.1317], ["H", "2a", 0.4686, 0.3136, 0.1112], ["H", "2a", 0.4582, 0.81, 0.0735], ["H", "2a", 0.5104, 0.4967, 0.4709], ["O", "2a", 0.2463, 0.5364, 0.2021], ["O", "2a", 0.349, 0.0179, 0.0445], ["O", "2a", 0.3978, 0.1743, 0.2169], ["O", "2a", 0.4641, 0.1934, 0.9137], ["N", "2a", 0.0807, 0.2276, 0.7017], ["N", "2a", 0.1036, 0.0233, 0.3038], ["N", "2a", 0.1154, 0.6249, 0.5877], ["N", "2a", 0.4021, 0.1761, 0.5969], ["N", "2a", 0.4799, 0.8771, 0.5003]], "relaxed_in": "r²SCAN+rVV10", "starting_structure": "a measured one from the Crystallography Open Database"}, "values": {"band_gap_eV": 4.27, "gap_type": "indirect", "valence_top_at": "zone-boundary point k = (0.5, 0, −0.5)", "conduction_bottom_at": "Γ", "least_direct_gap_eV": 4.5, "least_direct_gap_at": "Γ", "band_gap_with_spin_orbit_eV": 4.27}, "ground_state": {"method": "r²SCAN+rVV10", "program": "dft", "energy_above_hull_meV_per_atom": 190, "band_gap_eV": 3.48, "magnetic_order": "none"}, "notes_on_the_results": {"notes": ["Spin–orbit coupling doesn't change the gap in r²SCAN on this structure, and so is taken not to change HSE06's."]}, "run_times": {"this_property": ["HSE06 single point with band energies (68 atoms, 18 k-points, bands at 6 k-points): 32 s on 16 vCPUs (AMD EPYC).", "r²SCAN single point, 2 runs (68 atoms): 11 s (16 k-points) and 30 s (72 k-points) on 16 vCPUs (Intel Xeon).", "r²SCAN single point with band energies, 3 runs (68 atoms, 16 k-points): from 12 s (bands at 20 k-points) to 36 s (bands at 52 k-points) on 16 vCPUs, summing to 70 s.", "r²SCAN+SOC single point with band energies (68 atoms, 16 k-points, with a search for the band edges over many further k-points): 5.6 min on 16 vCPUs (Intel Xeon).", "Together these used 2.1 vCPU-hours.", "Of these, the runs added for a study of the band edges with spin–orbit coupling (methods run: r²SCAN, r²SCAN+SOC) used 2.0 vCPU-hours.", "A calculation may also rest on runs that weren't added for it."]}}